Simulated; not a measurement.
{"formula": "Ti2O3", "space_group": "R-3c", "property": "sound speeds, the Debye temperature, and rough estimates of the thermal conductivity", "method": {"name": "Christoffel's equation for sound, starting from the crystal as relaxed in revTPSS", "program": "VASP 6.6.1", "run_in": "revTPSS", "by_quantity": ["Debye temperature, longitudinal speed of sound, transverse speed of sound: revTPSS, from the elastic constants"], "in_general": "The elastic constants, from strained cells in the ground state's own method, give the speeds and the Debye temperature. Cahill's model gives the conductivity of a glass, and Slack's formula a rough one for the crystal, with no scattering calculated and the anharmonicity guessed from Poisson's ratio. In our test on 51 measured crystals, with r²SCAN's elastic constants, Slack's was typically off by a factor of 2.6, either way. The ground state's own program gives the stresses. Our own scripts fit the elastic constants to them, and apply the published formulas."}, "values": {"longitudinal_sound_speed_of_a_polycrystal_in_km/s": 8.62, "shear_sound_speed_of_a_polycrystal_in_km/s": 4.37, "Debye_mean_of_the_sound_speeds_in_km/s": 4.89, "highest_sound_speed_in_any_direction_in_km/s": 8.85, "lowest_sound_speed_in_any_direction_in_km/s": 4.06, "acoustic_impedance_of_a_polycrystal_in_MRayl": 39.7, "Debye_temperature_from_the_elastic_constants_in_K": 668, "least_lattice_thermal_conductivity_at_300_K_by_Cahill's_model_in_W/(m_K)": 1.46, "lattice_thermal_conductivity_at_300_K_by_Slack's_formula_in_W/(m_K)": null}, "structure": {"cell": {"a": 5.088, "c": 13.879}, "sites": [["Ti", "12c", 0, 0, 0.1555], ["O", "18e", 0.3136, 0, 0.25]], "relaxed_in": "revTPSS", "starting_structure": "a measured one from the Crystallography Open Database"}, "notes_on_the_results": {"notes": ["Sound, from the elastic constants by VASP's revTPSS: in a polycrystal 8.62 km/s lengthwise and 4.37 in shear, from a bulk modulus of 225 GPa, a shear modulus of 88.0 GPa and a density of 4.60 g/cm³. Its acoustic impedance is 39.7 MRayl.", "The three waves' speeds in km/s are 8.62, 4.71 and 4.25 along a; 8.24, 4.61 and 4.61 along c. Over all directions they range from 4.06 to 8.85.", "Debye temperature: 668 K, from a mean speed of 4.89 km/s, which is over the single crystal's directions and weights the slowest waves most.", "Cahill's model gives 1.46 W/(m K) at 300 K for the conductivity that its lattice would have as a glass, which is roughly the least that it could have.", "In revTPSS it is a metal, whose electrons carry and scatter heat, so Slack's estimate is left out."]}, "run_times": {"this_calculation": ["The learned potential PET-OMat, finite-difference Hessian to precondition DFT's relaxation, 4 runs (10 atoms): 10 to 11 s each on 4 vCPUs (AMD EPYC), summing to 42 s.", "VASP, revTPSS relaxation in a fixed cell for the elastic constants, 4 runs (10 atoms, 12×12×12 k-mesh): from 21 min (4 steps) to 31 min (6 steps) on 32 vCPUs (AMD EPYC), summing to 1.8 h.", "Together these used 57 vCPU-hours."]}}